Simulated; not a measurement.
{"formula": "Tl4CePm3S8", "space_group": "R-3m", "property": "relaxed structure and formation energy", "method": {"name": "r²SCAN+rVV10", "program": "our DFT code"}, "notes": ["A learned potential took the relaxation's first steps, and DFT finished it. No distortion of lower symmetry was looked for, except any that an order of spins or orbitals brings, so the crystal may be unstable against one.", "The hull is built from a list of measured and predicted phases of these elements, in the same method. Most of those were relaxed by a learned potential and then loosely by DFT, which in a few left the potential's cell as it was.", "The density takes Pm's mass number as 145.", "A label such as Tl1 counts that element's sites, in the structure's order.", "Our list of phases has no other structure of this formula, so none was compared.", "Pm is calculated as trivalent, with its 4f electrons held in the core, so their moment and levels are left out. Its PAW file is pslibrary's, regenerated with an added f projector that was set by agreement with VASP.", "Holding 4f in the core leaves false steps in formation energy from one lanthanide to the next. The energy above the hull mostly cancels these steps. r²SCAN leaves the 4f electron of trivalent Ce at the Fermi level, which can make an insulator a metal. A partly filled 4f shell has several states in r²SCAN, and a calculation can end in one that is up to 0.1 eV per atom above the lowest. A frozen 4f shell overstates the lanthanides' contraction. In our r²SCAN tests against measured cells, insulators' volumes were typically 2% too large with Pr or Nd and 1 to 2% too small with Dy to Tm, against 0.5% too large with Y, La or Lu.", "Promethium has no stable isotope, so this crystal is radioactive.", "r²SCAN+rVV10 can choose the wrong magnetic order, or give one to a crystal that really has none.", "The moment on Ce is the spin alone, without the orbital moment, which opposes the spin and is usually larger."], "caution": "Some of these results are doubtful; see the notes after them.", "structure": {"cell": {"a": 8.265, "c": 22.268}, "sites": [["Tl", "3a", 0, 0, 0], ["Tl", "9e", 0.5, 0, 0], ["Ce", "3b", 0, 0, 0.5], ["Pm", "9d", 0.5, 0, 0.5], ["S", "6c", 0, 0, 0.2352], ["S", "18h", 0.1653, 0.8347, 0.0979]], "relaxed_in": "r²SCAN+rVV10", "before_relaxation": {"source": "a calculated one from the Alexandria database", "space_group": "R-3m", "cell": {"a": 8.332, "c": 22.487}, "sites": [["Tl", "3a", 0, 0, 0], ["Tl", "9e", 0.5, 0, 0], ["Ce", "3b", 0, 0, 0.5], ["Pm", "9d", 0.5, 0, 0.5], ["S", "6c", 0, 0, 0.2342], ["S", "18h", 0.166, 0.834, 0.0991]]}}, "values": {"formation_energy_eV_per_atom": -1.69, "energy_above_hull_meV_per_atom": 0, "band_gap_eV": 0.87, "density_g_per_cm3": 6.24, "volume_Å3_per_atom": 27.44, "magnetic_order_without_the_4f_moments_of_Pm": "ferromagnetic", "kind_of_order_is_decided_in_this_method": false, "net_moment_without_the_4f_moments_of_Pm_μB_per_formula_unit": 1.0, "dimensions_of_bonding": 3, "is_polar": false, "nearest_neighbours_Å": {"Pm–S": 2.83, "Ce–S": 2.85, "Tl–S": 3.22}, "neighbours": {"Tl1": "6 S at 3.22 Å [TlS₆ octahedron, angles 79 to 101°]", "Tl2": "6 S (2 at 3.23 and 4 at 3.24 Å) [TlS₆ octahedron, angles 79 to 101°]", "Ce": "6 S at 2.85 Å [CeS₆ octahedron, angles 86 to 94°]", "Pm": "6 S at 2.83 Å [PmS₆ octahedron, angles 86 to 94°]", "S1": "3 Pm at 2.83 Å and 3 Tl at 3.23 Å", "S2": "2 Pm at 2.83 Å, 1 Ce at 2.85 Å and 3 Tl (1 at 3.22 and 2 at 3.24 Å)"}, "lowest_mixture_of_other_formulas": [{"formula": "TlPmS2", "space_group": "R-3m", "share_of_atoms": 0.75, "formation_energy_eV_per_atom": -1.695, "structure_is_by_analogy": true}, {"formula": "TlCeS2", "space_group": "R-3m", "share_of_atoms": 0.25, "formation_energy_eV_per_atom": -1.677, "structure_is_by_analogy": true}], "energy_above_that_mixture_meV_per_atom": 0}, "notes_on_the_results": {"notes": ["Through its 6 S, Tl1 shares edges with 6 Tl and 6 Pm, and corners with 6 Ce. Through its 6 S, Tl2 shares edges with 6 Tl, 2 Ce and 4 Pm, and corners with 6 Pm. Through its 6 S, Ce shares edges with 6 Tl and 6 Pm, and corners with 6 Tl. Through its 6 S, Pm shares edges with 6 Tl, 2 Ce and 4 Pm, and corners with 6 Tl.", "The formation energy is relative to hcp Tl, fcc Ce, double hcp Pm and orthorhombic S₈.", "The magnetic order is undecided, since the lowest states are too close to rank with confidence.", "The magnetic order is in doubt, since the runs that ranked the orders may have filled the orbitals differently.", "Whether the band gap is direct is left open, since the calculated cell is nearly 4 copies of a smaller one, whose bands it folds together. The calculation leaves out spin–orbit coupling, which may narrow or close its gap. In our tests on 202 insulators with thallium, it took 0.15 eV off the gap in the median, and up to 1.0.", "Its bands and formation energy have no values with spin–orbit coupling, since VASP, which has to add it for this crystal, doesn't find our DFT code's gap, or its lack of one.", "Beside the open 4f shell of trivalent Ce, the gap in r²SCAN+rVV10 usually opens at the 4f levels, and one of this size was typically a third of HSE06's in our tests."], "on_the_method": {"known_error": "On compounds with a large volume per atom in our tests, it missed measured formation enthalpies by 0.06 eV per atom and volumes by 1.7% on average. Its competing phases and elements may have used any of our builds. Put on one zero, their energies agreed within 0.13 meV per atom in nine of ten, but about one magnetic run in fifty ended in another state."}}, "run_times": {"relaxation_and_ground_state": ["The learned potential PET-OMat, first guess at the structure, which DFT may not use (16 atoms): 11 s on 4 vCPUs (AMD EPYC).", "Our DFT code, r²SCAN+rVV10 single point, 3 runs (16 atoms, spin-polarised): from 75 s (3×3×3 k-mesh, light settings) to 1.8 min (25 k-points) on 4 vCPUs (Intel Xeon), summing to 4.8 min.", "Our DFT code, r²SCAN+rVV10 single point, 6 runs (spin-polarised): from 27 s (32 atoms, 16 k-points, light settings) to 12 min (32 atoms, 64 k-points) on 16 vCPUs (Intel Xeon), summing to 18 min.", "Our DFT code, r²SCAN+rVV10 relaxation, 4 runs (spin-polarised): from 55 s (16 atoms, 108 k-points, 2 steps) to 5.0 min (32 atoms, 64 k-points, 2 steps) on 16 vCPUs (Intel Xeon), summing to 11 min.", "Our DFT code, r²SCAN+rVV10 relaxation, 2 runs (32 atoms, spin-polarised, 2 steps): 9.6 min (24 k-points) and 18 min (64 k-points) on 32 vCPUs (Intel Xeon).", "Our DFT code, r²SCAN+rVV10 single point (16 atoms, 3×3×3 k-mesh, light settings): 16 s on 4 vCPUs (Intel Xeon).", "Our DFT code, r²SCAN+rVV10 single point with band energies, 3 runs (16 atoms, 108 k-points, spin-polarised): from 33 s (bands at 53 k-points) to 62 s (bands at 35 k-points) on 16 vCPUs, summing to 2.4 min."]}}